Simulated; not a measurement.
{"formula": "C15H12Br2N2O3", "space_group": "Cc", "property": "point defect", "of": {"defect": "O vacancy", "site": ["O", "4a", 0.4569, 0.2148, 0.6253]}, "method": {"name": "HSE06 supercell at one k-point, with the atoms held where r²SCAN+rVV10 left them after a search in PBEsol, and corrected for its size", "program": "VASP 6.6.1, with our DFT code for the band gap and the permittivities, and pydefect 0.10.1 for the correction", "known_error": "Seven anion vacancies' levels were 0.5 eV from measured ones on average."}, "notes": ["Charges from +2 to −2 were calculated, in a supercell of 136 atoms whose images lie 10.4 Å apart. There, at one mean-value k-point, away from Γ, VASP relaxed 15 defect structures with PBEsol, and then, with r²SCAN+rVV10, the best at each charge that the defect held. A relaxation stops, often at its first step in the second functional, once it is predicted to gain under 4 meV more in the first or 8 meV in the second, and that gain is counted. One that runs out of steps may have up to 50 meV left. The size correction (after Kumagai and Oba) uses a static permittivity of 3.3 to 4.9 by axis. Of three sites it is on the one that is lowest at a charge of 0, by 0.76 and 2.61 eV in PBEsol. Its other charges were started only there, and on another site its levels may differ.", "VASP then ran HSE06 on one of the defect's structures and on the perfect cell, with the atoms held. Those are the states that were stable in r²SCAN or might become so, and the hybrid hasn't tested any other charge. The valence-band top is the perfect cell's highest level, moved by r²SCAN's step from its k-point to the true top, and the gap of 3.2 eV is HSE06's by our DFT code.", "Only the nearest neighbours are listed, so longer bonds may be left out.", "The remaining notes are on the crystal's structure and ground state.", "In a crystal of molecules, the gap in r²SCAN+rVV10 was typically 35 to 45% narrower than by G₀W₀ in our tests."], "caution": "Some of these results are doubtful; see the notes after them.", "values": {"host_band_gap_eV": 3.19, "stable_charges": [0], "transition_levels": []}, "structure": {"cell": {"a": 10.434, "b": 12.882, "c": 10.793, "beta": 94.83}, "sites": [["C", "4a", 0, 0.0243, 0], ["C", "4a", 0.0058, 0.1066, 0.0832], ["C", "4a", 0.0199, 0.2746, 0.2472], ["C", "4a", 0.1499, 0.3526, 0.8026], ["C", "4a", 0.159, 0.2643, 0.7308], ["C", "4a", 0.1933, 0.3483, 0.928], ["C", "4a", 0.2112, 0.1715, 0.7798], ["C", "4a", 0.2455, 0.2587, 0.981], ["C", "4a", 0.2547, 0.1694, 0.9079], ["C", "4a", 0.3034, 0.0744, 0.9658], ["C", "4a", 0.3543, 0.1817, 0.3686], ["C", "4a", 0.3984, 0.3662, 0.3418], ["C", "4a", 0.4019, 0.2815, 0.4232], ["C", "4a", 0.4452, 0.4626, 0.3792], ["C", "4a", 0.4552, 0.297, 0.5466], ["H", "4a", 0.0137, 0.3508, 0.2901], ["H", "4a", 0.0397, 0.0499, 0.531], ["H", "4a", 0.0529, 0.0959, 0.1754], ["H", "4a", 0.1205, 0.2526, 0.2431], ["H", "4a", 0.1064, 0.4226, 0.7625], ["H", "4a", 0.2531, 0.0299, 0.7626], ["H", "4a", 0.2774, 0.2542, 0.079], ["H", "4a", 0.3309, 0.0746, 0.0657], ["H", "4a", 0.3582, 0.3538, 0.2472], ["H", "4a", 0.3728, 0.1059, 0.5396], ["H", "4a", 0.4383, 0.4732, 0.8143], ["H", "4a", 0.4701, 0.2827, 0.8007], ["O", "4a", 0.2174, 0.0884, 0.7067], ["O", "4a", 0.3208, 0.1724, 0.2569], ["O", "4a", 0.4569, 0.2148, 0.6253], ["N", "4a", 0.3088, 0.0072, 0.397], ["N", "4a", 0.349, 0.0981, 0.4467], ["Br", "4a", 0.0904, 0.2657, 0.5631], ["Br", "4a", 0.1716, 0.4679, 0.027]], "relaxed_in": "r²SCAN+rVV10", "starting_structure": "a measured one from the Crystallography Open Database"}, "ground_state": {"method": "r²SCAN+rVV10", "program": "our DFT code", "energy_above_hull_meV_per_atom": 325, "magnetic_order": "none"}, "notes_on_the_results": {"notes": ["The defect is neutral at every Fermi level, with no level found in the gap. No positive state was found to be stable in the gap. No negative state was found to be stable in the gap.", "Counting from the valence-band top, the study from r²SCAN+rVV10's energies, in the same gap, has no level in the gap.", "At a charge of 0, one H atom nearby moves 1.8 Å, into the empty site, and then has 1 C at 1.09 Å, while one other H atom moves 1.2 Å towards the site, and two C have formed a bond of 1.50 Å.", "HSE06 often makes so wide a gap too narrow, by a few tenths of an eV or, in the widest, by over 2 eV, so levels may lie further from one edge or both than is given, and one just inside the true gap may be missed.", "The remaining notes are on the crystal's structure and ground state.", "Its volume ends 6% smaller than in the measured structure from which it began. The calculation leaves out thermal and zero-point expansion."]}, "run_times": {"this_property": ["Our DFT code, r²SCAN single point, 2 runs (68 atoms): 25 s (18 k-points) and 53 s (63 k-points) on 16 vCPUs (Intel Xeon).", "Our DFT code, r²SCAN single point with band energies, 3 runs (68 atoms): from 22 s (18 k-points, bands at 12 k-points) to 48 s (18 k-points, bands at 52 k-points) on 16 vCPUs (Intel Xeon), summing to 98 s.", "Our DFT code, HSE06 single point with band energies (68 atoms, 18 k-points, bands at 1 k-point): 4.3 min on 32 vCPUs (Intel Xeon).", "Our DFT code, r²SCAN DFPT Γ-point phonons, permittivity and Born charges with their ground state (68 atoms, 30 k-points, further k-points of its own for the field's response): 17 min on 16 vCPUs (Intel Xeon).", "pydefect, finite-size charge corrections, 12 runs: 2 to 5 s each on 4 vCPUs, summing to 34 s.", "Its runs, timed or not, include those on the perfect crystal, and the semilocal search for the defect's structures."]}}